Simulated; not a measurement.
{"formula": "Fe12CoGe3", "space_group": "Pm-3m", "property": "optical response and colour of a metal", "method": {"name": "r²SCAN", "program": "dft", "known_error": "In our tests on 21 metals, its reflectance near 633 nm missed the measured one by 4 percentage points in the median, but by 19 to 28 in copper, TiN and AuAl₂, and in an earlier test by 38 in VN."}, "notes": ["The spectrum is that of independent particles, without local fields or spin–orbit coupling. The free electrons' damping isn't calculated, but taken as 0.1 eV. The transitions between bands are smeared by 0.1 eV, and their lifetimes, which would smooth peaks and dips, are left out.", "A reflectance is a flat surface's at normal incidence, and the colour is that of its mirror reflection in daylight. They and ε are means over polarisations. The film is free-standing and has that mean ε, and the sunlight is AM1.5G. The sphere is far smaller than the wavelength, and a value for a range is a mean over photon energy.", "These are the figures of the magnetic order that is given, and can change much with that order. The plasma energy and colour can be far off if the moments are false.", "The lowest plasmon is taken as the first energy at which ε₁ rises through zero with an ε₂ under 2, or under 5 if that zero is sharp. The strongest peak of energy loss can lie far higher. Over 8 eV ε₁ often grazes zero, so the plasmon can be many eV wide, and another zero could have counted. Its energy hasn't been tested against measurement.", "The remaining notes are on the crystal's structure and ground state.", "r²SCAN puts the magnetic metals Cr, Fe and Co too low in energy beside many of their compounds, so one that has been made can seem unstable, most of all where that element is among its competing phases.", "r²SCAN can give a metal moments that are too large, or that the real one lacks, and can choose the wrong order."], "structure": {"cell": {"a": 5.769}, "sites": [["Fe", "1a", 0, 0, 0], ["Fe", "3d", 0.5, 0, 0], ["Fe", "8g", 0.2476, 0.2476, 0.2476], ["Co", "1b", 0.5, 0.5, 0.5], ["Ge", "3c", 0, 0.5, 0.5]], "relaxed_in": "r²SCAN", "starting_structure": "a calculated one, made by putting other elements into a structure from the Materials Project or the Crystallography Open Database and relaxing it with the learned potential PET-OMat"}, "values": {"unscreened_plasma_energy_of_free_electrons_eV": 4.98, "lowest_plasmon_eV": 17.07, "interband_onset_eV": null, "reflectance_percent": {"450 nm": 55, "550 nm": 57, "633 nm": 55, "650 nm": 55}, "permittivity_at_633_nm": {"ε1": -0.68, "ε2": 21}, "interband_ε2": {"0.5 eV": 57, "0.75 eV": 31, "1 eV": 28, "1.25 eV": 22, "1.5 eV": 18, "2 eV": 21, "3 eV": 12, "5 eV": 7.1}, "plasmonic_quality_−ε1/ε2_at_633_nm": 0.03, "colour_CIELAB": {"L*": 80, "a*": -2, "b*": 2, "C*": 2}, "sunlight_absorbed_by_an_opaque_piece_percent": 38, "daylight_through_a_10_nm_film_percent": 22, "absorption_of_a_small_sphere_in_water_um2_per_um3": {"400 to 700 nm": 16, "700 to 1350 nm": 6.1}, "mean_interband_ε2_from_800_to_2500_nm": 28}, "ground_state": {"method": "r²SCAN", "program": "dft", "energy_above_hull_meV_per_atom": 64, "magnetic_order": "ferromagnetic"}, "notes_on_the_results": {"notes": ["The DFT code found the electrons' ground state again for the spectrum, with its own PAW datasets, at the structure that an earlier build had relaxed. The spectrum's ε₁ includes, at each photon energy, the part from the empty bands above those that are summed, and from the atoms' cores where their datasets allow that.", "The mean ε₁ first rises through zero at 1.79 eV, but with an ε₂ of 20 that is too damped to count as a plasmon. The lowest zero that is sharp, or has little loss, is the plasmon at 17.07 eV.", "The mean ε₂ of the transitions between bands is already over 1 at 0.3 eV, the lowest energy that is looked at, so no onset is given. A clear window, in which it stays under 1 just above the plasmon, is looked for only where the plasmon lies under 5 eV.", "The absorption of a small sphere of it in water has no strong, clear peak between 0.5 and 5 eV, but rises to 68 μm² per μm³ by 5 eV. The sphere's plasmon needs ε₁ near −3.5 and a small ε₂.", "ε₁ only grazes zero at the plasmon of 17.07 eV, so a small change in ε₁ would remove that crossing. At energies just above the plasmon it stays under 0.02, and it turns negative again at 17.55 eV. Its widest positive stretch after that is from 17.61 eV to the spectrum's end, at 24.00 eV."]}, "run_times": {"this_property": ["r²SCAN single point with independent-particle optics (16 atoms, 500 k-points, 127 empty bands, k·p interpolation between the k-points, spin-polarised): 59 s on 16 vCPUs (Intel Xeon)."]}}